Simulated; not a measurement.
{"formula": "Y2Pd", "space_group": "I4/mmm", "property": "magnetic ground state among collinear orders", "method": {"name": "r²SCAN", "program": "dft", "known_error": "On metals with no moment on V to Ni or in an f shell in our tests, it told rightly whether a magnet has a net moment or is an antiferromagnet in 4 of 7, gave moments to 7 of 18 that have no magnetic order, and made weak magnets' moments several times too large. Its competing phases and elements may have used any of our builds. Put on one zero, their energies agreed within 0.13 meV per atom in nine of ten, but about one magnetic run in fifty ended in another state."}, "notes": ["The moments are spins alone, and a site's is that within a sphere whose radius is about 0.4 of its atom's shortest bond.", "The polarisation is averaged over about 0.1 eV.", "r²SCAN can give a metal moments that are too large, or that the real one lacks, and can choose the wrong order."], "caution": "Some of these results are doubtful; see the notes after them.", "values": {"magnetic_order": "ferromagnetic", "kind_of_order_is_decided_in_this_method": false, "net_moment_μB_per_formula_unit": 1.13, "magnetisation_T": 0.17, "site_moments_μB": {"Y": 0.23, "Pd": 0.06}, "spin_polarisation_at_fermi_level_percent": 9, "list_of_orders": [{"order": "parallel spins", "energy_meV_per_magnetic_atom": 0}, {"order": "spins opposed in all of the Y–Y pairs at 3.36 Å", "energy_meV_per_magnetic_atom": 3.7}, {"order": "no moments", "energy_meV_per_magnetic_atom": 66}]}, "structure": {"cell": {"a": 3.572, "c": 11.878}, "sites": [["Y", "4e", 0, 0, 0.3584], ["Pd", "2a", 0, 0, 0]], "relaxed_in": "r²SCAN", "starting_structure": "a calculated one from the Alexandria database"}, "ground_state": {"method": "r²SCAN", "program": "dft", "energy_above_hull_meV_per_atom": 66}, "notes_on_the_results": {"notes": ["By their coarse meshes of k-points, the list's energies can be several meV off.", "Another structure of this formula, one built by analogy with a form of Y₂Pt, in space group Pnma, lies 62 meV per atom below the crystal.", "The magnetic order is undecided, since the lowest states are too close to rank with confidence. One of them has opposed spins and no net moment, and the values are for another.", "This is the lowest state found from nine collinear starts. The list's distances and energies, per Y, are from rougher runs with fewer k-points, on the structure relaxed from parallel spins. With the two compared states relaxed and with the full k-points, the best other state lies 3.0 meV per Y higher."]}}